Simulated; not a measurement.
{"formula": "LaIrO3", "space_group": "Pnma", "property": "lattice thermal conductivity", "of": {"temperature_K": 600}, "method": {"name": "the phonons' Boltzmann equation with three-phonon, four-phonon and isotope scattering, and wave-like tunnelling between branches, on forces from r²SCAN", "program": "The DFT code, phono3py 4.13 and FourPhonon 1.3, with our own scripts for the force constants", "known_error": "In our test of r²SCAN near 300 K on 7 crystals with such strongly damped phonons, it was typically a factor of 1.4 from the measured value, and mostly too low."}, "notes": ["The crystal is taken as perfectly ordered, and any mixing of its elements on one kind of site, as in a solid solution, would usually lower the conductivity, and greatly if their masses differ widely.", "The conductivity is a mean over directions, for the perfect lattice as it is at 0 K, whether or not that survives to this temperature.", "The force constants were fitted to the forces in 70 randomly displaced supercells, with Born charges found by perturbation theory with r²SCAN.", "The strongest bonds set the cubic forces' share, which says little of a loosely held atom.", "The carriers' medians are weighted by the heat that each mode carries, and that of the free path needn't be the product of the other two. These medians follow whichever modes still carry the heat, so more scattering can raise them.", "Branches are counted from the lowest at each wavevector.", "The phonons' mesh has 315 wavevectors, and a listed mode's share of the heat is that of all its equivalent wavevectors together. The modes nearest Γ also stand for the longer waves that the mesh misses, so their shares, and those of the lowest frequencies, depend on the mesh.", "Tunnelling between branches is in the conductivity, and is left out of the shares of the heat and of the medians.", "The grains' walls are taken to scatter every phonon. The values by axis within one grain have the bulk crystal's tunnelling.", "Wavevectors q are in the reciprocal axes of the conventional cell.", "The values leave out spin–orbit coupling.", "The remaining notes are on the crystal's structure and ground state.", "In our tests on compounds of Rh, Ir, Pd, Pt or Au with oxygen or a halogen, the gap in r²SCAN was typically 30 to 50% narrower than HSE06's, which may itself be too wide."], "caution": "Some of these results are doubtful; see the notes after them.", "values": {"conductivity_W_per_m_K": 3.3, "conductivity_by_axis_W_per_m_K": {"a": 3.7, "b": 3.0, "c": 3.1}, "isotopically_pure_conductivity_W_per_m_K": 3.3, "conductivity_in_100_nm_grains_W_per_m_K": 2.7, "conductivity_by_axis_within_one_100_nm_grain_W_per_m_K": {"a": 3.1, "b": 2.6, "c": 2.5}, "frequency_below_which_heat_is_carried_in_100_nm_grains_cm-1": {"50%": 73, "90%": 193}, "percent_of_heat_by_the_lowest_three_branches_in_100_nm_grains": 51, "lattice_thermal_diffusivity_mm2_per_s": 1.1, "isochoric_heat_capacity_MJ_per_m3_K": 3.07, "heat_carriers": {"median_free_path_nm": 10, "median_speed_km_per_s": 2.4, "median_lifetime_ps": 3.7, "percent_of_heat_capacity_that_carries_half_the_heat": 1.4}, "frequency_below_which_heat_is_carried_cm-1": {"50%": 62, "90%": 180}, "percent_of_heat_by_frequency_cm-1": {"0 to 50": 35, "50 to 100": 34, "100 to 150": 16, "150 to 200": 8, "200 to 250": 1, "250 to 300": 1, "300 to 350": 1, "350 to 400": 0, "400 to 450": 1, "over 450": 5}, "percent_of_heat_by_branch": {"1": 18, "2": 19, "3": 22, "4": 3, "5": 4, "6": 3, "7 to 60": 32}, "modes_that_carry_the_most_heat": [{"branch": 3, "at": "q = (1/7, 1/5, 0)", "equivalent_wavevectors": 4, "frequency_cm-1": 62, "speed_km_per_s": 5.1, "lifetime_ps": 11, "percent_of_heat": 3.4}, {"branch": 3, "at": "q = (1/7, 0, 1/9)", "equivalent_wavevectors": 4, "frequency_cm-1": 60, "speed_km_per_s": 5.4, "lifetime_ps": 10, "percent_of_heat": 3.4}, {"branch": 3, "at": "q = (0, 0, 1/9)", "equivalent_wavevectors": 2, "frequency_cm-1": 33, "speed_km_per_s": 4.7, "lifetime_ps": 27, "percent_of_heat": 3.3}, {"branch": 3, "at": "q = (1/7, 0, 0)", "equivalent_wavevectors": 2, "frequency_cm-1": 42, "speed_km_per_s": 5.1, "lifetime_ps": 16, "percent_of_heat": 2.9}, {"branch": 3, "at": "q = (0, 1/5, 0)", "equivalent_wavevectors": 2, "frequency_cm-1": 49, "speed_km_per_s": 5.6, "lifetime_ps": 9.8, "percent_of_heat": 2.4}, {"branch": 2, "at": "q = (0, 0, 1/9)", "equivalent_wavevectors": 2, "frequency_cm-1": 23, "speed_km_per_s": 3.3, "lifetime_ps": 38, "percent_of_heat": 2.3}, {"branch": 3, "at": "q = (0, 1/5, 1/9)", "equivalent_wavevectors": 4, "frequency_cm-1": 55, "speed_km_per_s": 4.9, "lifetime_ps": 7.4, "percent_of_heat": 2.1}, {"branch": 2, "at": "q = (1/7, 0, 0)", "equivalent_wavevectors": 2, "frequency_cm-1": 26, "speed_km_per_s": 3.2, "lifetime_ps": 27, "percent_of_heat": 1.9}], "heat_capacity_weighted_anharmonic_linewidth_percent_of_frequency": 5.3, "cubic_forces_at_classical_thermal_displacements_percent_of_harmonic": 25, "four_phonon_percent_of_heat_carrying_phonons_scattering": 11, "tunnelling_percent_of_conductivity": 14}, "structure": {"cell": {"a": 5.897, "b": 7.928, "c": 5.446}, "sites": [["La", "4c", 0.0715, 0.25, 0.4775], ["Ir", "4a", 0, 0, 0], ["O", "4c", 0.4703, 0.25, 0.6044], ["O", "8d", 0.1978, 0.5509, 0.6866]], "relaxed_in": "r²SCAN", "starting_structure": "a calculated one from the Alexandria database"}, "ground_state": {"method": "r²SCAN", "program": "dft", "energy_above_hull_meV_per_atom": 75, "magnetic_order": "none"}, "notes_on_the_results": {"notes": ["The conductivity would be 12% higher without four-phonon scattering, and 1% lower in the relaxation-time approximation.", "Our own correction for the longest sound waves, which phono3py's mesh samples poorly, gives 11% of the conductivity.", "Tunnelling isn't calculated again for the mean values without four-phonon scattering, with one isotope of each element and in grains, but is held at 0.47 W/(m K).", "By the fitted force constants, the lowest optical mode at Γ is 70 cm⁻¹, with 47% of its kinetic energy on La and 44% on Ir; and the lowest mode of the waves that double the cell, at q = (0, 1/2, 0), is 42 cm⁻¹, moving the atoms mostly along c, with 51% of its kinetic energy on Ir, 36% on La and 13% on O.", "At 600 K its phonons are strongly damped. Heat then also shifts their frequencies, which is left out, and can change the value by a third or more.", "A separate calculation of its harmonic spectrum, by frozen waves, found no imaginary mode at its own wavevectors."]}, "run_times": {"this_property": ["Drawing of randomly displaced supercells: 2 s on 4 vCPUs (AMD EPYC).", "r²SCAN single point, 74 runs: from 11 s (60 atoms, 2×2×2 k-mesh) to 73 s (100 atoms, 2×2×2 k-mesh) on 16 vCPUs (AMD EPYC), summing to 33 min.", "r²SCAN DFPT permittivity and Born charges with their ground state (20 atoms, 96 k-points, further k-points of its own for the field's response): 3.7 min on 4 vCPUs (Intel Xeon Platinum 8488C).", "phono3py and FourPhonon, phonon Boltzmann transport with three-phonon scattering and randomly sampled four-phonon processes, after a fit of force constants to given forces (20 atoms, 315 three-phonon q-points): 6.6 min on 16 vCPUs (AMD EPYC).", "Together these used 11 vCPU-hours."]}}